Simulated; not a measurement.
{"material": "amorphous Al₀.₆Si₀.₄O₁.₇ on InAlAs₂", "family": "amorphous insulators on silicon, germanium and other cubic channels", "design": {"channel": "InAlAs2", "host": "Al", "guest": "Si", "share": 0.4, "nitrogen": 0}, "what": "one cell of amorphous Al₀.₆Si₀.₄O₁.₇", "formula": "Al26O73Si17", "method": "Quenched from the melt with the learned potential PET-MAD, which also gave the vibrations, and relaxed with its cell in r²SCAN (our DFT code). The gap with vibrations is from one snapshot, so its difference from the gap at rest is noisy. A gap is at Γ. It passes over one filled level for every 20 anions, and up to as many empty ones that are spread over fewer than ten atoms. The optical permittivity is from r²SCAN in VASP.", "check_against_measurements": {"summary": "This method failed its check, against internal photoemission from one group on 12 channels and photoemission from seven groups on silicon. Between channels, a change in the insulator's conduction edge over the channel's valence edge was 0.68 eV off (root mean square), where 0.5 was allowed and predicting no change gives 0.70. A change of insulator was 0.69 eV off for electrons, against 0.64, and 0.87 for holes, against 0.92. Without silica, both were about twice as far off as predicting no change. Against internal photoemission, the conduction edges of insulators other than silica lay 0.5 eV too low on silicon, on average, and 0.5 eV too high on germanium. Barriers for holes were 0.7 eV too high on average, and Al₂O₃'s and HfO₂'s on silicon 0.9 to 2.3 eV too high. Nine of the alloy channels weren't compared, SiGe among them. The channel's gap, which the barrier for electrons subtracts, is unchecked, as are the density, the permittivity and the bonds.", "properties": {}}, "caveats": ["By our own rule, a cell is partly crystallised if its cations' strongest Bragg peak is over half a perfect crystal's. Glassy ones have 0.15 to 0.4 of it, and some lie between.", "The hybrid's gaps of these glasses can miss those of real films by about 2 eV either way. Silica's is 9.9 eV against a measured 8.9 (Afanas'ev and Stesmans, 2000)."], "quench_ps": 13.8, "partly_crystallised": false, "density_g_cm3": 2.282, "optical_permittivity_zz": 2.23, "gap_ev": {"r2scan": 4.429, "hse06": 5.529, "dielectric_dependent_pbe0": 8.296, "dielectric_dependent_pbe0_with_vibrations": 8.14}, "cations": {"Al": {"anions_around": 4.154, "median_bond_angstrom": 1.779}, "Si": {"anions_around": 4.0, "median_bond_angstrom": 1.617}}, "largest_force_left_ev_angstrom": 0.062, "structure_from_learned_potential": {"lattice_angstrom": [[11.975, 0.0, 0.0], [0.0, 11.975, 0.0], [0.0, 0.0, 11.975]], "sites_fractional": [["O", 0.3217, 0.9954, 0.29], ["O", 0.0865, 0.9054, 0.5977], ["O", 0.6074, 0.9937, 0.305], ["O", 0.7688, 0.8639, 0.9489], ["Al", 0.313, 0.6711, 0.1324], ["Al", 0.2817, 0.4435, 0.5825], ["Al", 0.7237, 0.6794, 0.1753], ["Al", 0.4811, 0.4907, 0.3876], ["O", 0.3299, 0.6179, 0.273], ["O", 0.1564, 0.4624, 0.2594], ["O", 0.3232, 0.9829, 0.0708], ["Al", 0.5676, 0.1164, 0.357], ["O", 0.6691, 0.0261, 0.5683], ["O", 0.071, 0.5204, 0.9607], ["Al", 0.928, 0.4805, 0.9663], ["Si", 0.0533, 0.0038, 0.0588], ["Al", 0.8485, 0.6609, 0.7763], ["O", 0.2583, 0.4123, 0.9295], ["O", 0.4177, 0.71, 0.0449], ["Al", 0.6897, 0.5469, 0.3833], ["O", 0.9296, 0.7747, 0.7534], ["Al", 0.0921, 0.4883, 0.1186], ["O", 0.8417, 0.7366, 0.1173], ["Al", 0.732, 0.2643, 0.7389], ["O", 0.3414, 0.9766, 0.8563], ["O", 0.5513, 0.8766, 0.1078], ["Al", 0.9933, 0.3121, 0.7987], ["O", 0.4664, 0.1931, 0.2783], ["O", 0.6152, 0.4315, 0.4382], ["O", 0.6534, 0.2121, 0.4205], ["O", 0.3453, 0.5339, 0.6671], ["O", 0.2748, 0.1683, 0.9544], ["O", 0.9374, 0.3441, 0.9234], ["Al", 0.6548, 0.9127, 0.2027], ["O", 0.6368, 0.6795, 0.0472], ["O", 0.5866, 0.4978, 0.9081], ["O", 0.5522, 0.3258, 0.0585], ["O", 0.6959, 0.9058, 0.7447], ["O", 0.0567, 0.2579, 0.5436], ["Al", 0.3924, 0.2866, 0.3739], ["Si", 0.7497, 0.0149, 0.6791], ["Si", 0.6842, 0.8298, 0.8515], ["O", 0.6591, 0.773, 0.2717], ["Si", 0.1607, 0.2201, 0.6517], ["O", 0.7401, 0.4513, 0.0351], ["O", 0.4856, 0.9614, 0.6734], ["O", 0.3796, 0.7654, 0.7288], ["O", 0.9913, 0.6476, 0.516], ["Si", 0.9674, 0.3564, 0.6021], ["O", 0.1726, 0.6843, 0.6422], ["Si", 0.6332, 0.3838, 0.9647], ["Al", 0.9814, 0.243, 0.1509], ["Si", 0.6037, 0.3046, 0.5036], ["O", 0.1885, 0.6798, 0.4143], ["O", 0.0414, 0.4148, 0.6979], ["O", 0.272, 0.9254, 0.4904], ["O", 0.583, 0.8335, 0.5101], ["O", 0.8801, 0.292, 0.69], ["Si", 0.3726, 0.9503, 0.4059], ["Al", 0.4609, 0.3003, 0.1668], ["O", 0.4677, 0.2915, 0.4967], ["Si", 0.8427, 0.862, 0.0647], ["O", 0.1083, 0.0585, 0.4298], ["Al", 0.4213, 0.8876, 0.7786], ["O", 0.9682, 0.9016, 0.0386], ["O", 0.065, 0.2385, 0.2767], ["O", 0.9131, 0.4358, 0.5083], ["O", 0.7366, 0.5431, 0.2416], ["Si", 0.5566, 0.9534, 0.5633], ["O", 0.1589, 0.5024, 0.5042], ["O", 0.2031, 0.0968, 0.6165], ["O", 0.4509, 0.3982, 0.2791], ["Al", 0.9673, 0.8804, 0.67], ["Al", 0.8155, 0.4373, 0.162], ["O", 0.8452, 0.5801, 0.9007], ["O", 0.9949, 0.1218, 0.0761], ["Al", 0.2924, 0.7454, 0.337], ["O", 0.6567, 0.3117, 0.6238], ["O", 0.2545, 0.3086, 0.6238], ["O", 0.5501, 0.8274, 0.8958], ["O", 0.7825, 0.9457, 0.1491], ["Al", 0.1114, 0.1997, 0.4087], ["Al", 0.5636, 0.7674, 0.3858], ["Si", 0.2045, 0.5344, 0.9377], ["Al", 0.2405, 0.2943, 0.0096], ["Al", 0.2931, 0.6543, 0.7251], ["Al", 0.2317, 0.5318, 0.3662], ["O", 0.2185, 0.5754, 0.0762], ["O", 0.4151, 0.8194, 0.3747], ["O", 0.7054, 0.6985, 0.8207], ["Si", 0.2588, 0.9439, 0.1801], ["Al", 0.6956, 0.589, 0.934], ["O", 0.8741, 0.9831, 0.6426], ["O", 0.1294, 0.9772, 0.1722], ["Si", 0.8826, 0.5684, 0.5403], ["O", 0.8583, 0.3053, 0.189], ["O", 0.3475, 0.4709, 0.4436], ["O", 0.2422, 0.6304, 0.8601], ["O", 0.0956, 0.2131, 0.7676], ["O", 0.1394, 0.9984, 0.9539], ["Al", 0.1894, 0.3157, 0.2337], ["Si", 0.5322, 0.7749, 0.0264], ["O", 0.3121, 0.2972, 0.1423], ["O", 0.2621, 0.8041, 0.2019], ["O", 0.8442, 0.5697, 0.6668], ["Si", 0.161, 0.9954, 0.5358], ["O", 0.4724, 0.0249, 0.4622], ["O", 0.6857, 0.307, 0.8698], ["Si", 0.2714, 0.0345, 0.9518], ["Si", 0.1237, 0.6339, 0.5333], ["O", 0.9437, 0.5012, 0.1189], ["O", 0.1112, 0.3324, 0.0959], ["O", 0.7413, 0.1221, 0.7541], ["O", 0.7876, 0.6122, 0.4582], ["O", 0.5543, 0.6188, 0.3816], ["O", 0.2465, 0.2664, 0.3685]]}, "structure_after_r2scan": {"lattice_angstrom": [[11.872, 0.048, 0.203], [0.048, 12.077, 0.22], [0.203, 0.22, 11.921]], "sites_fractional": [["O", 0.313, 0.9854, 0.2954], ["O", 0.1057, 0.9283, 0.6448], ["O", 0.6076, 0.9976, 0.2906], ["O", 0.7751, 0.8605, 0.9362], ["Al", 0.3085, 0.6692, 0.124], ["Al", 0.2819, 0.4567, 0.5853], ["Al", 0.7241, 0.6781, 0.1716], ["Al", 0.4795, 0.4867, 0.3817], ["O", 0.3313, 0.6138, 0.2644], ["O", 0.1531, 0.461, 0.2619], ["O", 0.3252, 0.997, 0.0756], ["Al", 0.569, 0.1132, 0.3526], ["O", 0.6759, 0.0183, 0.5541], ["O", 0.0648, 0.5151, 0.9626], ["Al", 0.9206, 0.4729, 0.9711], ["Si", 0.0534, 0.0044, 0.062], ["Al", 0.8513, 0.6588, 0.7745], ["O", 0.2614, 0.4214, 0.934], ["O", 0.4158, 0.7041, 0.0327], ["Al", 0.688, 0.5435, 0.3834], ["O", 0.932, 0.7725, 0.7542], ["Al", 0.0862, 0.4865, 0.1213], ["O", 0.8432, 0.7363, 0.1103], ["Al", 0.7306, 0.258, 0.7343], ["O", 0.3511, 0.9889, 0.8601], ["O", 0.542, 0.867, 0.1079], ["Al", 0.9903, 0.3088, 0.8042], ["O", 0.4623, 0.1899, 0.2822], ["O", 0.6135, 0.4254, 0.432], ["O", 0.6522, 0.2077, 0.4153], ["O", 0.3436, 0.5544, 0.6561], ["O", 0.2775, 0.1791, 0.9529], ["O", 0.9368, 0.3386, 0.9313], ["Al", 0.6479, 0.9095, 0.1941], ["O", 0.6368, 0.6769, 0.0449], ["O", 0.5911, 0.4919, 0.9104], ["O", 0.5551, 0.3167, 0.0593], ["O", 0.7, 0.9008, 0.7333], ["O", 0.0632, 0.2651, 0.5499], ["Al", 0.3912, 0.2828, 0.3791], ["Si", 0.7522, 0.0117, 0.6667], ["Si", 0.6873, 0.8277, 0.8447], ["O", 0.6576, 0.7705, 0.2681], ["Si", 0.1679, 0.2302, 0.6573], ["O", 0.7449, 0.4372, 0.0367], ["O", 0.4913, 0.9619, 0.6702], ["O", 0.3704, 0.7769, 0.7382], ["O", 0.9882, 0.6525, 0.5079], ["Si", 0.9692, 0.3597, 0.6064], ["O", 0.1669, 0.6986, 0.631], ["Si", 0.6395, 0.3766, 0.9649], ["Al", 0.9807, 0.2384, 0.1625], ["Si", 0.6029, 0.2982, 0.4998], ["O", 0.1878, 0.682, 0.4046], ["O", 0.0367, 0.4164, 0.7035], ["O", 0.2788, 0.9303, 0.5079], ["O", 0.5845, 0.8281, 0.5077], ["O", 0.8801, 0.29, 0.6936], ["Si", 0.372, 0.9447, 0.4096], ["Al", 0.4594, 0.2962, 0.1687], ["O", 0.4659, 0.2857, 0.5], ["Si", 0.8435, 0.861, 0.0539], ["O", 0.1079, 0.0575, 0.4507], ["Al", 0.422, 0.8943, 0.781], ["O", 0.9697, 0.906, 0.031], ["O", 0.0649, 0.233, 0.2859], ["O", 0.9166, 0.4398, 0.5107], ["O", 0.7323, 0.5409, 0.2393], ["Si", 0.561, 0.9481, 0.5574], ["O", 0.1566, 0.5098, 0.5078], ["O", 0.2228, 0.1157, 0.6142], ["O", 0.4514, 0.3936, 0.2782], ["Al", 0.9746, 0.887, 0.6832], ["Al", 0.8102, 0.4292, 0.1686], ["O", 0.8431, 0.575, 0.8998], ["O", 0.9946, 0.1201, 0.0877], ["Al", 0.2991, 0.7409, 0.3273], ["O", 0.6586, 0.3069, 0.6174], ["O", 0.257, 0.3253, 0.6372], ["O", 0.5525, 0.8293, 0.8929], ["O", 0.7749, 0.9427, 0.1328], ["Al", 0.1117, 0.1967, 0.419], ["Al", 0.5631, 0.7611, 0.3873], ["Si", 0.1975, 0.5387, 0.936], ["Al", 0.2419, 0.3005, 0.0124], ["Al", 0.2854, 0.6689, 0.7183], ["Al", 0.2288, 0.5308, 0.3639], ["O", 0.208, 0.5813, 0.0735], ["O", 0.414, 0.8146, 0.3771], ["O", 0.7052, 0.6971, 0.8177], ["Si", 0.258, 0.9426, 0.1806], ["Al", 0.6928, 0.5881, 0.9307], ["O", 0.881, 0.9831, 0.6355], ["O", 0.1253, 0.9664, 0.1746], ["Si", 0.8815, 0.5708, 0.5369], ["O", 0.856, 0.2998, 0.2034], ["O", 0.3448, 0.47, 0.4418], ["O", 0.2259, 0.6345, 0.851], ["O", 0.0959, 0.2128, 0.7718], ["O", 0.1447, 0.0084, 0.9575], ["Al", 0.1872, 0.3148, 0.2388], ["Si", 0.5304, 0.7715, 0.0226], ["O", 0.311, 0.2977, 0.1446], ["O", 0.2701, 0.8031, 0.1934], ["O", 0.8417, 0.5736, 0.6646], ["Si", 0.1732, 0.0058, 0.557], ["O", 0.4761, 0.0174, 0.4563], ["O", 0.6897, 0.3022, 0.8669], ["Si", 0.2765, 0.0465, 0.9539], ["Si", 0.1213, 0.6412, 0.5273], ["O", 0.9368, 0.4964, 0.1234], ["O", 0.1092, 0.3323, 0.1027], ["O", 0.7348, 0.1158, 0.7413], ["O", 0.7854, 0.6087, 0.4534], ["O", 0.5512, 0.6148, 0.3832], ["O", 0.2448, 0.2657, 0.3742]]}, "run_times": ["r²SCAN and HSE06 on the channel's crystal in our DFT code (8 atoms): 322 s on 16 vCPUs (Intel Xeon).", "melt, quench and vibrations of the glass with PET-MAD, 6 runs (116 atoms): 2,317 to 2,415 s each on 4 vCPUs (AMD EPYC).", "r²SCAN relaxation of the glass in our DFT code, 6 runs (116 atoms): 118 to 211 s each on 16 vCPUs (AMD EPYC, Intel Xeon).", "levels of the glass in our DFT code, once with HSE06 and twice with dielectric-dependent PBE0, 6 runs (116 atoms): 167 to 314 s each on 16 vCPUs (AMD EPYC, Intel Xeon).", "melt and quench of the insulator on the channel with PET-MAD, 10 runs (262 atoms): 750 to 1,568 s each on 16 vCPUs (AMD EPYC, Intel Xeon).", "r²SCAN relaxation of the stack in our DFT code, 10 runs (262 atoms): 195 to 377 s each on 16 vCPUs (AMD EPYC, Intel Xeon)."]}